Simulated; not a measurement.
{"title": "Diffusion of Sb through Ti₂AlN, by Al vacancies", "series": ["Guests in Ti₂AlN, on the Al site", "Sb in conducting nitrides, on a metal's site"], "method": "Plane-wave PAW DFT in our DFT code, in a neutral periodic cell of the ideal crystal, of fixed size, at 0 K, with no zero-point energy or spin–orbit coupling. The learned potential PET-OMat-S 1.0 proposed starting structures, and gives none of the values. r²SCAN relaxed them with quicker settings: a 2×2×2 k-mesh, a smearing of 0.2 eV, coarser grids, larger cores for a host's late metals, and plane waves that fade out around 390 eV. r²SCAN's energies are single points at those structures, on a 6×6×5 mesh (interpolated from a coarser one) with that cutoff at 510 eV and a search for lower electronic and magnetic states, and are extrapolated from a smearing of 0.1 eV to none. PBEsol, RPBE and optB86b-vdW gave single points on the coarse mesh, with spin only where r²SCAN has moments and with those structures stretched to each one's own lattice, and take r²SCAN's correction for the mesh.", "search": "The potential found 8 forms and tried 34 paths between them. r²SCAN then made 8 relaxations, screened the saddles that could matter by single points, and made 4 climbing-image elastic bands, from bent starts. No saddle's vibrations were calculated. The search allows one vacancy, within 5.9 Å of the guest, and at most one host atom on a wrong site, so it leaves out clusters of vacancies. This is diffusion through the perfect lattice, while in a real film grain boundaries are often much faster.", "definitions": "The migration barrier is the highest saddle of the lowest path found on which the guest can travel without end, over the defect's lowest form. The pair has to travel as a whole, so the vacancy must also get round the guest, or leave it and come back. A binding energy is positive where the two attract. The activation energies are the highest saddle over the lone guest on its site, with and without the cost of making the vacancy, and hold at low temperature while few guests are paired. But where a vacancy costs less than the binding energy, most guests on these sites are paired in equilibrium, so the one with equilibrium vacancies counts from the pair, and equals the migration barrier. Clusters aren't allowed for. A guest that prefers another sort of site has to pay that difference too. A removed host atom joins its own pure element (hexagonal close-packed Ti; face-centred cubic Al; N₂ gas), so energies for different sites aren't for one equilibrium. A relaxation volume is by how much the defect would swell the crystal at a fixed shape (which the bulk modulus also assumes), and directions are on the conventional cell's three axes.", "known_errors": "Against measurements, the main method's activation energies with equilibrium vacancies, taken at a pure element's chemical potential or midway between the two and not at these records' narrower limits, were 51% off on average (2.25 eV, and at worst 101% too high, for Mo in MoSi₂) for 10 cases in TiC, ZrC, NbC, NiAl, MoSi₂, TiSi₂, CoSi₂ and TiN, and 9 were too high. That misses our mark for the values. The other functionals erred alike. The cell's size and the search's limits explain a part. The rest, which wasn't tested, is probably that real samples are off stoichiometry, and diffuse by clusters of defects or along boundaries. So diffusion in a real film may be many decades faster. The barrier wasn't checked apart from the other terms. In tests, a final mesh 1.6 times as dense moved 9 barriers by 0.01 eV on average (0.4% of their size, and 0.03 eV at most), and 21 vacancies' formation energies by 0.03 eV on average (1.4% of their size, and 0.13 eV at most). Cells of twice the size moved 14 barriers by 0.09 eV on average (3.0% of their size, and 0.39 eV at most), and 12 vacancies' formation energies by 0.07 eV on average (2.3% of their size, and 0.29 eV at most). VASP in our DFT code's place moved 7 barriers by 0.01 eV on average (0.3% of their size, and 0.02 eV at most), and 4 vacancies' formation energies by 0.01 eV on average (0.3% of their size, and 0.02 eV at most). The search can miss a lower path or form. Of 53 routes that a test searched again, twice as hard and with other potentials, 4 ended with a saddle or a resting form over 0.1 eV lower, and 2 with one that much higher, by up to 23% of the barrier. Binding energies are less sure in proportion. The denser mesh moved 7 of them by 0.03 eV on average (9% of their size, and 0.06 eV at most), and the larger cells moved 10 by 0.04 eV (10%, and 0.14 eV at most).", "host": {"name": "Ti₂AlN", "structure": "layered MAX phase", "space_group": "P6_3/mmc (194)", "r²SCAN lattice constants, Å": [2.977, 2.977, 13.621], "r²SCAN bulk modulus, GPa": 167, "supercell": "128 sites, at least 11.91 Å from their images", "formation energy, eV per atom": {"r²SCAN": -1.3, "PBEsol": -1.29, "RPBE": -1.07, "optB86b-vdW": -1.28}, "r²SCAN mean Bader charges, e": {"Ti": 1.36, "Al": -0.84, "N": -1.88}}, "values": {"migration barrier, eV": {"r²SCAN": 0.81, "PBEsol": 0.81, "RPBE": 0.75, "optB86b-vdW": 0.77}, "vacancy's formation energy, eV": {"against pure Al": {"r²SCAN": 3.28, "PBEsol": 3.17, "RPBE": 2.95, "optB86b-vdW": 3.13}}, "activation energy with equilibrium vacancies, eV": {"against pure Al": {"r²SCAN": 3.65, "PBEsol": 3.57, "RPBE": 3.3, "optB86b-vdW": 3.5}}, "binding energy of the lowest pair, eV": {"r²SCAN": 0.43, "PBEsol": 0.4, "RPBE": 0.4, "optB86b-vdW": 0.4}, "activation energy at a fixed concentration of vacancies, eV": {"r²SCAN": 0.38, "PBEsol": 0.4, "RPBE": 0.35, "optB86b-vdW": 0.37}, "r²SCAN binding energy of a pair 5.16 Å apart, partly with the quicker settings, eV": 0.1, "the path's highest hop that moves the guest": {"in which": "the guest moves 2.66 Å", "its top over the lowest pair, eV": {"r²SCAN": 0.52, "PBEsol": 0.55, "RPBE": 0.49, "optB86b-vdW": 0.52}}, "directions": "That barrier is for travel within the (0 0 1) plane or any equivalent. No way in all three dimensions was established. A vacancy that goes further than 5.9 Å from the guest wasn't tried, and might open more directions at that barrier.", "agreement": "r²SCAN, PBEsol, RPBE and optB86b-vdW put the migration barrier from 0.75 to 0.81 eV, a spread of 7% of r²SCAN's value."}, "rates": {"about": "Each is log₁₀ of a rate in s⁻¹, as ν exp(−E/kT) with that functional's energy. ν is 3.9 THz, the frequency in a sine-shaped well of the limiting hop's r²SCAN height, length and mass. That leaves out the entropy and the number of equivalent hops, which can add two or more decades, and an error of 0.1 eV is 0.75 decades at 400 °C.", "one pair's passages over the highest saddle": {"100 °C": {"r²SCAN": 1.7, "PBEsol": 1.7, "RPBE": 2.4, "optB86b-vdW": 2.2}, "400 °C": {"r²SCAN": 6.5, "PBEsol": 6.6, "RPBE": 6.9, "optB86b-vdW": 6.8}, "800 °C": {"r²SCAN": 8.8, "PBEsol": 8.8, "RPBE": 9.0, "optB86b-vdW": 9.0}}}, "the lowest form, in r²SCAN": {"form": "The guest is on a site of Al, 0.16 Å from its centre. Empty site: Al (2.8 Å from the guest).", "guest's nearest atoms' distances, Å": {"Ti": [2.78, 2.78, 2.83, 2.83, 2.91, 2.91], "Al": [3.01, 3.02, 3.14, 3.15, 3.24]}, "guest's Bader charge, e": -1.54, "guest's Bader volume, Å³": 30.5, "guest's moment, μB": 0.0, "relaxation volume, Å³": 2.6, "atoms around the guest (x y z from it, Å)": "Ti -1.44 -0.72 -2.26; Ti -1.44 -0.72 2.26; Ti 1.58 -0.73 -2.24; Ti 1.58 -0.73 2.24; Ti 0.08 1.88 2.22; Ti 0.08 1.88 -2.22; Al -3.01 0.15 0.00; Al 1.60 -2.56 0.00; Al 3.14 0.16 0.00; Al -1.47 2.79 0.00; Al 1.64 2.80 0.00"}, "the highest saddle, in r²SCAN": {"on a hop in which": "an atom of Al moves 3.09 Å", "that atom's nearest atoms' distances, Å": {"Al": [2.5], "Ti": [2.66, 2.66, 2.96, 2.96, 2.96, 2.96], "Sb": [2.82]}, "guest's nearest atoms' distances, Å": {"Al": [2.82, 3.09, 3.09, 3.21, 3.21], "Ti": [2.82, 2.82, 2.87, 2.88, 2.88, 2.88]}, "guest's moment, μB": 0.0, "relaxation volume, Å³": 4.4, "atoms around the guest (x y z from it, Å)": "Al -2.44 -1.41 0.00; Ti -1.36 -0.78 2.35; Ti -1.36 -0.78 -2.35; Ti 0.13 1.81 2.23; Ti 1.63 -0.79 2.23; Ti 1.63 -0.79 -2.23; Ti 0.13 1.81 -2.23; Al 1.63 -2.62 0.00; Al -1.45 2.73 0.00; Al 3.21 0.11 0.00; Al 1.69 2.72 0.00"}, "path": {"about": "Energies here are r²SCAN's with the quicker settings, over form A, which is the lowest with the final ones. These hops can be repeated without end, and each round advances the guest by 2.58 Å along [2 1 0] on average.", "forms": {"A": {"energy, eV": 0.0, "form": "The guest is on a site of Al, 0.16 Å from its centre. Empty site: Al (2.8 Å from the guest)."}, "B": {"energy, eV": 0.33, "form": "The guest is on a site of Al, 0.02 Å from its centre. Empty site: Al (5.1 Å from the guest)."}}, "hops": [{"from": "A", "to": "B", "in which": "an atom of Al moves 2.77 Å", "top, eV": 0.75}, {"from": "B", "to": "A", "in which": "an atom of Al moves 2.77 Å", "top, eV": 0.75}, {"from": "A", "to": "A", "in which": "an atom of Al moves 3.09 Å", "top, eV": 0.81}, {"from": "A", "to": "A", "in which": "the guest moves 2.66 Å", "top, eV": 0.51}]}, "run_times": ["r²SCAN relaxation of the perfect supercell, in our DFT code (128 atoms): 70 s on 16 vCPUs (AMD EPYC).", "r²SCAN single points at the full cutoff, on the fine mesh with a search for lower electronic states, and on the coarse mesh, in our DFT code, 2 runs (127 to 128 atoms): 373 to 1,413 s each on 32 vCPUs (AMD EPYC).", "single points in PBEsol, RPBE, optB86b-vdW, in our DFT code, 2 runs (127 to 128 atoms): 147 to 1,229 s each on 8 vCPUs (AMD EPYC).", "relaxations of a reference crystal or molecule in each functional, in our DFT code, 10 runs (1 to 8 atoms): 6 to 54 s each on 8 vCPUs (AMD EPYC, Intel Xeon).", "a search for forms and paths with the learned potential PET-OMat-S 1.0, which only proposes structures (127 atoms): 301 s on 8 vCPUs (Intel Xeon).", "a stretch of the search for the lowest path, which is many r²SCAN relaxations and elastic bands, in our DFT code (127 atoms): 84 s on one H100.", "r²SCAN single points at the full cutoff, on the fine mesh with a search for lower electronic states, and on the coarse mesh, in our DFT code, 6 runs (127 to 128 atoms): 34 to 63 s each on one H100.", "single points in PBEsol, RPBE, optB86b-vdW, in our DFT code, 2 runs (127 to 128 atoms): 13 to 40 s each on one H100.", "a search for single sites' forms with the learned potential PET-OMat-S 1.0, which only proposes structures, 2 runs (127 to 128 atoms): 59 to 326 s each on 4 vCPUs (AMD EPYC, Intel Xeon).", "r²SCAN relaxations of one site, in our DFT code, 2 runs (127 to 128 atoms): 133 to 142 s each on 8 vCPUs (AMD EPYC, AMD EPYC 9755)."]}